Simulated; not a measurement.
{"formula": "YbZr2F11", "space_group": "Ibam", "property": "electric field gradients and quadrupole couplings", "method": {"name": "r²SCAN", "program": "dft", "known_error": "In our tests on 74 crystals, none a known magnet or with a U, 83 quadrupole couplings lay typically 10% from the measured ones, but small ones can be far off, and in four salts with nearly degenerate d orbitals Fe's Mössbauer splittings were mostly 1.6 to 3 times too large."}, "notes": ["The gradients are for atoms at rest. Vzz is the tensor's principal value of largest size. A coupling is the size of eQVzz/h, for the isotope's tabulated quadrupole moment Q (Stone, IAEA, INDC(NDS)-0833, 2021). A site's number counts its element's sites in the structure's order.", "Spin–orbit coupling is left out, which can move the gradients at and beside Yb. In our tests it moved some heavy elements' by next to nothing, and Bi's in Bi₂Se₃ by over half.", "The gradients are those of the magnetic state, whose order, uneven filling of the orbitals or slight distortion can give a site a gradient or an asymmetry that the structure's symmetry forbids. Where it makes a site's atoms differ, the largest is given. An NQR line leaves out the hyperfine field of that order, which would split it.", "The remaining notes are on the crystal's structure and ground state.", "r²SCAN binds trivalent Yb too weakly, by about 0.6 eV for each Yb atom beyond its usual error, and divalent YbCl₂ by 0.4, in our tests against measurement. It also puts Yb's filled 4f levels too high, which narrows the gap of a compound of divalent Yb or closes it.", "Beside the open 4f shell of trivalent Ce, Eu or Yb, the gap in r²SCAN usually opens at the 4f levels, and was 4 to 8 times too narrow in our tests on five oxides.", "With spin–orbit coupling a gap in r²SCAN is usually too narrow, so it needn't be nearer the real one than the gap without.", "r²SCAN can choose the wrong magnetic order, or give one to a crystal that really has none."], "caution": "The crystal's structure or ground state is in some doubt; see the notes after the results.", "structure": {"cell": {"a": 7.73, "b": 9.874, "c": 10.501}, "sites": [["Yb", "4a", 0, 0, 0.25], ["Zr", "8j", 0.1383, 0.318, 0], ["F", "4d", 0.5, 0, 0], ["F", "8j", 0.1275, 0.7169, 0], ["F", "16k", 0.1014, 0.178, 0.1404], ["F", "16k", 0.2264, 0.0756, 0.3659]], "relaxed_in": "r²SCAN", "starting_structure": "a guess, made by putting other elements into another crystal's structure, and relaxing or resizing it with learned potentials"}, "values": {"sites": {"Yb": {"Vzz_1e21_V_per_m2": null}, "Zr": {"Vzz_1e21_V_per_m2": -6.56, "asymmetry": 0.58, "Vzz_axis": "at 44° to its shortest bond (to F)", "isotope": "91Zr", "quadrupole_coupling_size_MHz": 27.9, "highest_NQR_line_MHz": 7.92}, "F1": {"Vzz_1e21_V_per_m2": 10.0, "asymmetry": 0.65}, "F2": {"Vzz_1e21_V_per_m2": 9.75, "asymmetry": 0.18}, "F3": {"Vzz_1e21_V_per_m2": 7.74, "asymmetry": 0.48}, "F4": {"Vzz_1e21_V_per_m2": 7.36, "asymmetry": 0.34}}}, "ground_state": {"method": "r²SCAN", "program": "dft", "energy_above_hull_meV_per_atom": 13, "magnetic_order": "ferromagnetic", "kind_of_order_is_decided_in_this_method": false}, "notes_on_the_results": {"notes": ["In 10²¹ V/m², Vzz comes out as +13.7 (asymmetry 0.23) at Yb. That isn't given as a value, since the f shell may be partly filled, and this calculation can't be relied on for which of its orbitals are filled.", "The remaining notes are on the crystal's structure and ground state.", "The magnetic order is undecided, since the lowest states are too close to rank with confidence."]}, "run_times": {"this_property": ["r²SCAN single point with electric field gradients (28 atoms, 96 k-points, spin-polarised): 70 s on 16 vCPUs (Intel Xeon)."]}}